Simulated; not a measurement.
{"formula": "BaGe4O9", "space_group": "P321", "property": "point defect", "of": {"defect": "Sb on Ge's site", "site": ["Ge", "1a", 0, 0, 0]}, "method": {"name": "DD-RSH-CAM supercell at one k-point, with the atoms held where r²SCAN left them after a search in PBEsol, and corrected for its size", "program": "VASP 6.6.1, with our DFT code for the band gap and the permittivities, and pydefect 0.10.1 for the correction", "known_error": "Seventeen donors' levels were 0.19 eV from measured ones on average, but the six deeper than 0.1 eV were 0.4 off and the worst 1.7."}, "notes": ["VASP then ran DD-RSH-CAM on four of the defect's structures and on the perfect cell, with the atoms held. Those are the states that were stable in r²SCAN or might become so, and the hybrid hasn't tested any other charge. The valence-band top is the perfect cell's highest level, moved by r²SCAN's step from its k-point to the true top, and the gap of 7.3 eV is DD-RSH-CAM's by our DFT code. DD-RSH-CAM's share of exact exchange falls from 100% at short range to 31% at long range, which is the inverse of the crystal's electronic permittivity, and is half way between at 0.3 Å.", "Only the nearest neighbours are listed, so longer bonds may be left out.", "In our tests on nine oxides of Zn, Cd or main-group metals, DD-RSH-CAM's gap was always wider than the measured one, by 0.7 eV on average. So this gap may be too wide, and levels may lie nearer one edge or both than is given.", "The remaining notes are on the crystal's structure and ground state.", "The gap in r²SCAN is typically 20 to 30% too narrow, by our tests."], "caution": "Some of these results are doubtful; see the notes after them.", "values": {"host_band_gap_eV": 7.28, "stable_charges": null, "transition_levels": [{"charges": "+1/-1", "above_valence_band_eV": null, "below_conduction_band_eV": null}]}, "structure": {"cell": {"a": 11.649, "c": 4.755}, "sites": [["Ba", "3e", 0.332, 0, 0], ["Ge", "1a", 0, 0, 0], ["Ge", "2d", "1/3", "2/3", 0.1011], ["Ge", "3f", 0.821, 0, 0.5], ["Ge", "6g", 0.1498, 0.6625, 0.5916], ["O", "3f", 0.5179, 0, 0.5], ["O", "6g", 0.0636, 0.1519, 0.2352], ["O", "6g", 0.1115, 0.7868, 0.6916], ["O", "6g", 0.182, 0.5885, 0.8753], ["O", "6g", 0.2501, 0.5137, 0.3256]], "relaxed_in": "r²SCAN", "starting_structure": "a calculated one from the Materials Project"}, "ground_state": {"method": "r²SCAN", "program": "our DFT code", "energy_above_hull_meV_per_atom": 0, "magnetic_order": "none"}, "notes_on_the_results": {"notes": ["Charges from +1 to −1 were calculated, in a supercell of 84 atoms whose images lie 9.5 Å apart. There, at one mean-value k-point, away from Γ, VASP relaxed twelve defect structures with PBEsol, and then, with r²SCAN, the best at each charge that the defect held. A relaxation stops, often at its first step in the second functional, once it is predicted to gain under 4 meV more in the first or 8 meV in the second, and that gain is counted. One that runs out of steps may have up to 50 meV left. The size correction (after Kumagai and Oba) uses a static permittivity of 9.8 to 12.0 by axis. Of three sites it is on the one that is lowest at a charge of +1, by 0.22 and 0.37 eV in PBEsol. Its other charges were started only there, and on another site its levels may differ. Of the six sites that Ge has, only three were calculated.", "As the Fermi level rises through the gap, the defect's charge seems to go from +1 to −1. (+1/−1) isn't settled: at a charge of 0, the study in r²SCAN, with self-interaction taken out, traps its electron, and the hybrid binds it less than that study does, and by under 0.6 eV if at all, on a structure from that study. Whatever that state's energy, the charges +1 and −1 cross 6.46 eV above the valence-band top and 0.82 eV below the conduction-band bottom, so the donor level is at least that deep. The charge of −1 may not be stable at all, since the state at a charge of 0 may lie lower.", "Counting from the valence-band top, the study from r²SCAN's energies, in HSE06's gap of 5.2 eV, has (+1/0) at 4.18 eV; (0/−1) unsettled at 4.71 eV. That puts (+1/0) 1.02 eV below HSE06's conduction-band bottom. That study's energy at a charge of 0 isn't plain r²SCAN's, whose self-interaction tends to spread a carrier. The trapped electron's energy is taken from its orbital, as calculated in the same structure without that carrier. Not all of that study's levels are settled.", "At a charge of +1, it has 6 O at 1.98 Å, where Ge had 6 O at 1.90 Å. At a charge of −1, it has 6 O at 2.24 Å, where Ge had 6 O at 1.90 Å.", "With self-interaction taken out, the study in r²SCAN traps an electron 1.02 eV from the conduction-band bottom, at a charge of 0. Methods can differ by half an eV or more on such a carrier, even on one structure.", "These further numbers aren't settled. A state at a charge of 0 isn't counted, since a carrier is bound less than in r²SCAN with its self-interaction taken out. If it is counted, then by DD-RSH-CAM's own states, at +1, 0 and −1, the metastable (+1/0) lies 0.53 eV below the conduction-band bottom.", "The remaining notes are on the crystal's structure and ground state.", "The crystal's relaxation began in space group P3 with 42 atoms in the primitive cell, and ended within 0.03 Å of the higher symmetry of space group P321."]}, "run_times": {"this_property": ["Our DFT code, r²SCAN DFPT permittivity and Born charges with their ground state (42 atoms, 20 k-points, further k-points of its own for the field's response): 2.8 min on 16 vCPUs (AMD EPYC).", "Our DFT code, RPA@r²SCAN dielectric matrix at one q-point with its ground state (42 atoms, 2 k-points, 2,331 empty bands, 100 eV screening cutoff): 2.6 min on 16 vCPUs (AMD EPYC).", "Our DFT code, DD-RSH-CAM single point (42 atoms, 16 k-points): 4.3 min on 16 vCPUs (AMD EPYC).", "Our DFT code, DD-RSH-CAM's screened stand-in single point with band energies (42 atoms, 16 k-points, bands at 2 k-points): 5.4 min on 16 vCPUs (AMD EPYC).", "Our DFT code, r²SCAN single point (42 atoms, 20 k-points): 30 s on 4 vCPUs (AMD EPYC).", "Our DFT code, r²SCAN single point (42 atoms, 81 k-points): 27 s on 16 vCPUs (AMD EPYC).", "Our DFT code, HSE06 single point with band energies (42 atoms, 16 k-points, bands at 2 k-points): 5.9 min on 16 vCPUs (AMD EPYC).", "Our DFT code, r²SCAN single point with band energies (42 atoms, 45 k-points, bands at 4 k-points): 21 s on 16 vCPUs (AMD EPYC).", "Our DFT code, r²SCAN DFPT Γ-point phonons, permittivity and Born charges with their ground state (42 atoms, 20 k-points, further k-points of its own for the field's response): 5.1 min on 16 vCPUs (AMD EPYC).", "pydefect, finite-size charge corrections, 17 runs: 2 to 3 s each on 4 vCPUs (AMD EPYC), summing to 41 s.", "Its runs, timed or not, include those on the perfect crystal, and the semilocal search for the defect's structures."]}}